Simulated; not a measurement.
{"formula": "La8CuAl2", "space_group": "C2/m", "property": "Bader charges", "method": {"name": "r²SCAN, with Bader's analysis of the density", "program": "our DFT code", "known_error": "In our tests on over 100 crystals, our DFT code's and VASP's mean charges of an element differed by 0.01 e in the median, and by about 0.3 e at most, in perchlorates, where our DFT code's match a calculation with all the electrons."}, "notes": ["Sites are numbered by element in the order of the structure's list, and are given only where an element's atoms differ by 0.05 e or more.", "A Bader charge is not an oxidation state: in a salt it's usually smaller, and in an alloy it also counts how the atoms share the space.", "Our own script averages the atoms' charges, and gives any maximum of the density on a bond between two like atoms of a non-metal or metalloid to those atoms.", "Electrons between the atoms, as in an electride, count as an atom's unless the density has a maximum there."], "values": {"mean_charges_e": {"La": 0.62, "Cu": -1.65, "Al": -1.64}, "charges_of_unlike_sites_e": {"La1": 0.56, "La2": 0.61, "La3": 0.72, "La4": 0.56}, "mean_basin_volumes_Å3": {"La": 30.1, "Cu": 28.4, "Al": 34.7}}, "structure": {"cell": {"a": 19.215, "b": 5.315, "c": 6.907, "beta": 106.41}, "sites": [["La", "4i", 0.092, 0, 0.442], ["La", "4i", 0.1557, 0, 0.9537], ["La", "4i", 0.2883, 0, 0.7308], ["La", "4i", 0.4878, 0, 0.215], ["Cu", "2a", 0, 0, 0], ["Al", "4i", 0.322, 0, 0.2883]], "relaxed_in": "r²SCAN", "starting_structure": "a calculated one from the Alexandria database"}, "ground_state": {"method": "r²SCAN", "program": "our DFT code", "energy_above_hull_meV_per_atom": 19, "magnetic_order": "none"}, "run_times": {"this_property": ["Our DFT code, r²SCAN single point with Bader charges (11 atoms, 280 k-points): 21 s on 16 vCPUs (AMD EPYC)."]}}